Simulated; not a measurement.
{"formula": "Ho2Ru2O7", "space_group": "Fd-3m", "property": "band gap", "method": {"name": "HSE06, without phonons or spin–orbit coupling", "program": "our DFT code", "known_error": "In our one test on a magnet of a 4d or 5d metal HSE06's gap was about 2 eV wider than the measured one, and in 44 magnetic insulators of 3d metals it missed by 0.7 eV on average."}, "notes": ["Whether the gap is direct is judged in the zone of the magnetic cell, which is twice as large as the crystal's primitive cell and folds its bands.", "Real 4f levels can lie within the gap, and absorb light below it.", "The remaining notes are on the crystal's structure and ground state.", "Ho is calculated as trivalent, with its 4f electrons held in the core, so their moment and levels are left out. Its PAW file is pslibrary's, regenerated with an added f projector that was set by agreement with VASP.", "r²SCAN can choose the wrong magnetic order, or give one to a crystal that really has none."], "caution": "Some of these results are doubtful; see the notes after them.", "structure": {"origin_choice": 2, "cell": {"a": 10.108}, "sites": [["Ho", "16c", 0, 0, 0], ["Ru", "16d", 0.5, 0.5, 0.5], ["O", "8a", 0.125, 0.125, 0.125], ["O", "48f", 0.4125, 0.125, 0.125]], "relaxed_in": "r²SCAN", "starting_structure": "a measured one from the Crystallography Open Database"}, "values": {"band_gap_eV": 1.57, "gap_type": "indirect", "least_direct_gap_eV": 1.77}, "ground_state": {"method": "r²SCAN", "program": "our DFT code", "energy_above_hull_meV_per_atom": 0, "band_gap_eV": 0.12, "magnetic_order_without_4f_moments": "antiferromagnetic", "kind_of_order_is_decided_in_this_method": false}, "notes_on_the_results": {"notes": ["HSE06 can hold up moments and open a false gap in a compound of a 4d or 5d metal that is really a metal, as many ruthenates and molybdates are.", "The remaining notes are on the crystal's structure and ground state.", "The magnetic order is undecided, since the states that were compared may fill their orbitals differently.", "In its magnetic order, a distortion shifts atoms by up to 0.02 Å, which is averaged out in the structure that is given.", "The ground state leaves out spin–orbit coupling, which is strong on Ru, and can change or remove the moments, and with them the order and any gap."]}, "run_times": {"this_property": ["Our DFT code, HSE06 single point with band energies (44 atoms, 18 k-points, bands at 4 k-points, spin-polarised): 10 min on 32 vCPUs (AMD EPYC)."]}}